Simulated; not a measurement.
{"formula": "La2MgIr3Al4", "space_group": "P-4m2", "property": "orbital make-up of the electronic states", "method": {"name": "r²SCAN, with Löwdin's projections of the states", "program": "our DFT code", "known_error": "In our tests on 61 crystals, our DFT code and VASP agreed within 0.05 eV on a centre and 1 point on a share nine times in ten, but another choice of orbitals often changes a share by 10 to 60% of itself, and typically moves a centre by 0.1 eV, or by 0.3 for an early metal's d and 0.7 for a metal's p."}, "notes": ["Our DFT code projects the states on free atoms' orbitals, made orthogonal by Löwdin's method, and our own script averages over energy, so counts and shares are approximate.", "A shell's centre is the mean energy of the middle 80% of its filled states, over all its element's atoms, and its marks are the means around their 10% and 90% points. Its count includes its share of the bonds, so a formally empty shell has one too.", "Energies are from the Fermi level, and states are counted down to −12 eV, or −17 for La 5d and Al 3p. A shell may have gaps between its marks, so its centre is a mean and needn't be a level. Weight in a distant band can pull a mark far out, and the centre too.", "Densities of states are of both spins, and are converged to about 5%, except beside narrow peaks and in dips. Those at the Fermi level are averaged over about 0.1 eV, so beside a steep edge they take in its tail.", "The rest of the states lies in shells that aren't named, such as most elements' outer s, or in no orbital, as between the atoms. Most metals' empty p shells aren't projected on, so their neighbours' counts and shares take in part of that weight.", "The d shell of La is wide enough to take in part of the neighbours' states, so its weight in the filled states and at the Fermi level can be too high.", "The f shell of La is empty in the free atom, so its count is mixed in from other states, and its weight in the filled states and at the Fermi level depends much on the projection.", "These states are calculated without spin–orbit coupling, which would split Ir 5d."], "structure": {"cell": {"a": 4.192, "c": 11.202}, "sites": [["La", "2g", 0, 0.5, 0.2642], ["Mg", "1a", 0, 0, 0], ["Ir", "1b", 0.5, 0.5, 0], ["Ir", "2g", 0, 0.5, 0.6297], ["Al", "1c", 0.5, 0.5, 0.5], ["Al", "1d", 0, 0, 0.5], ["Al", "2g", 0, 0.5, 0.8603]], "relaxed_in": "r²SCAN", "starting_structure": "a calculated one from the Alexandria database"}, "values": {"filled_shells": {"La 5d": {"electrons_per_atom": 2.2, "centre_eV": -2.65, "lower_mark_eV": -6.0, "upper_mark_eV": -0.3}, "La 4f": {"electrons_per_atom": 0.2, "centre_eV": -1.92, "lower_mark_eV": -4.2, "upper_mark_eV": -0.2}, "Ir 5d": {"electrons_per_atom": 8.2, "centre_eV": -2.68, "lower_mark_eV": -4.2, "upper_mark_eV": -1.3}, "Al 3p": {"electrons_per_atom": 2.2, "centre_eV": -3.11, "lower_mark_eV": -6.8, "upper_mark_eV": -0.4}}, "states_at_the_fermi_level_per_eV_per_atom": 0.74, "mean_states_per_eV_per_atom_in_ranges_from_the_fermi_level": {"−1.5 to 0 eV": 0.51, "−0.3 to 0 eV": 0.64, "0 to 0.3 eV": 0.79, "0 to 1.5 eV": 0.55}, "shares_at_the_fermi_level_percent": {"Al 3p": 37, "La 5d": 26, "Ir 5d": 23, "La 4f": 3, "the rest": 12}, "states_at_the_fermi_level_per_eV_per_atom_of_its_element": {"La 5d": 0.96, "La 4f": 0.11, "Ir 5d": 0.56, "Al 3p": 0.69}}, "ground_state": {"method": "r²SCAN", "program": "our DFT code", "energy_above_hull_meV_per_atom": 96, "magnetic_order": "none"}, "notes_on_the_results": {"notes": ["Within 1.5 eV of the Fermi level the density of states, per eV and atom and averaged over about 0.1 eV, is highest (0.81) at +0.15 eV. It stays above half of that from −1.18 to +1.13 eV. Within 1.5 eV of the Fermi level it is lowest (0.32) at +1.45 eV."]}, "run_times": {"this_property": ["Our DFT code, r²SCAN single point with density of states (10 atoms, 324 k-points, 1,536-point k-mesh for the density of states): 32 s on 16 vCPUs (AMD EPYC)."]}}